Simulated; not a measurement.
{"formula": "YAgGa", "space_group": "C2/m", "property": "electric field gradients and quadrupole couplings", "method": {"name": "r²SCAN", "program": "dft", "known_error": "In our tests on 74 crystals, 83 quadrupole couplings of various elements lay typically 10% from the measured ones, and within 25% four times in five, though small ones can be far off."}, "notes": ["The gradients are for atoms at rest. Vzz is the tensor's principal value of largest size. A coupling is the size of eQVzz/h, for the isotope's tabulated quadrupole moment Q (Stone, IAEA, INDC(NDS)-0833, 2021)."], "caution": "Some of these results are doubtful; see the notes after them.", "structure": {"cell": {"a": 10.501, "b": 4.504, "c": 7.184, "beta": 132.12}, "sites": [["Y", "4i", 0.0345, 0, 0.2905], ["Ag", "4i", 0.3269, 0, 0.2783], ["Ga", "4i", 0.3421, 0, 0.8835]], "relaxed_in": "r²SCAN", "starting_structure": "a calculated one from the Materials Project"}, "values": {"sites": {"Y": {"Vzz_1e21_V_per_m2": 2.31, "asymmetry": 0.47}, "Ag": {"Vzz_1e21_V_per_m2": 7.65, "asymmetry": 0.12}, "Ga": {"Vzz_1e21_V_per_m2": 5.58, "asymmetry": 0.28, "Vzz_axis": "at 65° to its shortest bond (to Ga)", "isotope": "69Ga", "quadrupole_coupling_size_MHz": 23.1, "highest_NQR_line_MHz": 11.7}}}, "ground_state": {"method": "r²SCAN", "program": "dft", "energy_above_hull_meV_per_atom": 29, "magnetic_order": "none"}, "notes_on_the_results": {"notes": ["By Löwdin's projections, Ga's p orbital along the axis of Vzz holds 0.86 electrons, and the two across it 0.94 each on average. These counts move charge from anions to cations, so they compare only between sites with like neighbours, and to about 0.03 electron. In our tests an imbalance of under 0.2 electron followed the gradient poorly.", "At Y and Ag, a coarser mesh of k-points may change the gradient by up to a quarter, or by 0.04 × 10²¹ V/m² where it is small.", "The remaining notes are on the crystal's structure and ground state.", "The crystal lies 29 meV per atom above another structure of this formula, one built by analogy with a form of CeAgGa, in space group Imm2."]}, "run_times": {"this_property": ["r²SCAN single point with electric field gradients, 2 runs (6 atoms): 6 s (1,440 k-points) and 23 s (3,240 k-points) on 16 vCPUs.", "r²SCAN single point (6 atoms, 768 k-points): 65 s on 4 vCPUs (Intel Xeon).", "Together these used 12 vCPU-minutes."]}}